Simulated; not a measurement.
{"formula": "Rb3Nb2AsSe11", "space_group": "Cc", "property": "relaxed structure and ground state", "method": {"name": "AM05", "program": "VASP 6.6.1", "in_general": "The crystal is relaxed with density functional theory in VASP, a plane-wave PAW code, using AM05, a GGA functional, with spin. DFT starts from a learned potential's guess (PET-MAD or PET-OMat) where that lies near the starting structure, and from the starting structure too where the guess goes far. A few collinear magnetic orders are tried wherever a moment survives, and the relaxation keeps the starting symmetry unless such an order lowers it. All this is at 0 K, for perfectly ordered crystals, without zero-point energy, spin–orbit coupling, a Hubbard U or long-range dispersion forces. VASP gives the energies, forces and stresses, and our own optimiser moves the atoms and the cell, with the stress corrected for the finite cutoff."}, "values": {"volume_Å3_per_atom": 30.59, "density_g_per_cm3": 4.42, "formation_energy_eV_per_atom": -0.734, "band_gap_eV": 1.15, "least_direct_gap_eV": 1.24, "magnetic_order": "none"}, "structure": {"cell": {"a": 15.11, "b": 13.801, "c": 10.055, "beta": 97.18}, "sites": [["Rb", "4a", 0, 0.0709, 0], ["Rb", "4a", 0.1139, 0.4184, 0.7637], ["Rb", "4a", 0.2504, 0.0718, 0.6579], ["Nb", "4a", 0.1994, 0.2302, 0.2716], ["Nb", "4a", 0.3817, 0.3045, 0.0851], ["As", "4a", 0.4662, 0.1737, 0.8179], ["Se", "4a", 0.0314, 0.163, 0.6664], ["Se", "4a", 0.0892, 0.3078, 0.0873], ["Se", "4a", 0.1142, 0.3367, 0.4313], ["Se", "4a", 0.1341, 0.0831, 0.3286], ["Se", "4a", 0.2097, 0.2129, 0.0156], ["Se", "4a", 0.2947, 0.4629, 0.0297], ["Se", "4a", 0.3003, 0.4028, 0.2515], ["Se", "4a", 0.3225, 0.2577, 0.4728], ["Se", "4a", 0.3675, 0.1741, 0.2838], ["Se", "4a", 0.4005, 0.3295, 0.8321], ["Se", "4a", 0.3884, 0.1192, 0.0075]], "relaxed_in": "AM05", "starting_structure": "a measured one from the Crystallography Open Database", "before_relaxation": {"space_group": "Cc", "cell": {"a": 15.111, "b": 13.242, "c": 10.041, "beta": 99.77}, "sites": [["Rb", "4a", 0, 0.0679, 0], ["Rb", "4a", 0.1149, 0.4234, 0.7541], ["Rb", "4a", 0.2502, 0.0785, 0.6734], ["Nb", "4a", 0.2013, 0.2259, 0.2726], ["Nb", "4a", 0.3851, 0.2929, 0.0881], ["As", "4a", 0.4683, 0.157, 0.822], ["Se", "4a", 0.0344, 0.1689, 0.6731], ["Se", "4a", 0.0906, 0.3072, 0.0764], ["Se", "4a", 0.1208, 0.3407, 0.4305], ["Se", "4a", 0.131, 0.0796, 0.3308], ["Se", "4a", 0.2054, 0.2043, 0.0143], ["Se", "4a", 0.2986, 0.4602, 0.025], ["Se", "4a", 0.3064, 0.4039, 0.2467], ["Se", "4a", 0.3319, 0.2492, 0.4788], ["Se", "4a", 0.3697, 0.1599, 0.2932], ["Se", "4a", 0.3976, 0.3171, 0.8299], ["Se", "4a", 0.4001, 0.0993, 0.0108]]}}, "measured": ["Measured at an unlisted temperature: a = 15.111 Å, b = 13.242 Å, c = 10.041 Å and β = 99.77° (Do and Kanatzidis, Journal of Alloys and Compounds 381, 41, 2004; COD 1536471). The relaxed volume is 5.1% larger. In the measured cell, the relaxed fractional coordinates put every atom within 0.30 Å of its measured place. One Rb atom's nearest As in the measured crystal lies at 3.93 Å, and in the relaxed one those two lie 4.24 Å apart. Either the calculation or the measurement may be at fault, since published coordinates are often much less sure than the cell."], "notes_on_the_results": {"notes": ["Relaxed Rb₃Nb₂AsSe₁₁: space group Cc, 34 atoms in the primitive cell, 30.59 Å³ per atom, 4.42 g/cm³", "Neighbours: Rb1 has 11 Se at 3.49 to 4.07 Å [1 more Se at 4.48 Å]. Rb2 has 11 Se at 3.53 to 4.17 Å and 1 As at 4.24 Å [1 more Se at 4.47 Å]. Rb3 has 9 Se at 3.37 to 4.20 Å and 1 As at 3.73 Å [2 more Se at 4.46 to 4.58 Å]. Nb1 and Nb2 have 7 Se at 2.35 to 2.89 Å [distorted NbSe₇ pentagonal bipyramid]. As has 3 Se (2 at 2.38 and 1 at 2.48 Å) and 2 Rb at 3.73 and 4.24 Å. Se1 and Se4 have 1 Nb at 2.35 to 2.36 Å and 4 Rb at 3.37 to 3.82 Å. Se2 and Se6 have 1 Se at 2.37 to 2.43 Å, 1 Nb at 2.57 to 2.58 Å (Se–Se–Nb 63°) and 3 Rb (2 at 3.49 to 3.65 and 1 at 4.16 to 4.17 Å). Se3 and Se10 have 1 As at 2.38 Å, 1 Nb at 2.62 to 2.63 Å (As–Se–Nb 92 to 100°) and 2 Rb at 3.53 to 4.07 Å. Se5 has 1 Se at 2.43 Å, 2 Nb at 2.61 and 2.89 Å and 4 Rb (1 at 3.71, 1 at 3.95 and 2 at 4.20 Å). Se7 has 1 Se at 2.37 Å, 2 Nb at 2.58 and 2.85 Å and 2 Rb at 3.69 and 3.76 Å. Se8 has 1 Se at 2.39 Å, 1 Nb at 2.60 Å (Se–Se–Nb 64°) and 2 Rb at 3.43 and 3.56 Å. Se9 has 2 Se at 2.39 and 2.94 Å, 2 Nb at 2.64 and 2.72 Å and 2 Rb at 3.96 Å. Se11 has 1 As at 2.48 Å, 1 Nb at 2.68 Å, 2 Se at 2.94 and 3.00 Å and 3 Rb (1 at 3.79, 1 at 3.91 and 1 at 4.04 Å). The shortest Nb–Nb distance is 3.67 Å.", "Formation energy: −0.734 eV per atom, from bcc Rb (space group Im-3m), bcc Nb (space group Im-3m), grey As (space group R-3m) and trigonal Se (space group P3_121).", "Magnetism: no moments survive from a start with parallel spins.", "Band gap (AM05): 1.15 eV, indirect, from Γ to a point near k = (0.89, 0.11, −0.5). The least direct gap is 1.24 eV, at a point near k = (0.83, 0, −0.51). Here k is in the reciprocal axes of the conventional cell."]}, "run_times": {"this_calculation": ["The learned potential PET-MAD, first guess at the structure, which DFT may not use (34 atoms): 11 s on 4 vCPUs (AMD EPYC).", "VASP, AM05 single point, 2 runs (34 atoms): 2.3 min (9 k-points, spin-polarised, light settings) and 8.3 min (24 k-points) on 32 vCPUs (Intel Xeon).", "The learned potential PET-OMat, finite-difference Hessian to precondition DFT's relaxation (34 atoms): 16 s on 4 vCPUs (Intel Xeon).", "VASP, AM05 relaxation (34 atoms, 9 k-points, 6 steps): 17 min on 32 vCPUs (Intel Xeon).", "VASP, AM05 single point with band energies (34 atoms, 12 k-points, bands at 103 k-points): 24 min on 32 vCPUs (Intel Xeon).", "Together these used 27 vCPU-hours."]}}